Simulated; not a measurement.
{"material": "Ibam Ti₆Ge₅(110) on P6₃/mmc NiAs(10-10)", "family": "joints between two conductors", "design": {"substrate": "NiAs", "film": "Ti6Ge5", "fit": 1}, "method": "One abrupt interface between two stoichiometric slabs in vacuum, at 0 K, with the film strained to the substrate. Indices are on the axes of each space group's standard setting. Each crystal was relaxed beforehand in r²SCAN+rVV10 in VASP. The learned potential PET-MAD ranked its faces and endings, and with D3 chose the arrangement, and but for magnetic metals and some other magnets set the film's thinning and inner displacements and each slab's far face, which DFT holds as they are. r²SCAN+rVV10 in our DFT code (PAW, 480 eV, dipole correction) relaxed up to 6 Å on each side of the interface, and the same atoms of each slab alone, for up to three pairs of endings. The values are those of the pair with the highest work of separation less the cost of its two cuts, which is the potential's less what the bare slabs gain in DFT.", "check_against_measurements": {"summary": "The works were compared with published values for 30 pairs. The 6 pairs of solid elements, whose values rest on estimated surface energies, were 0.27 J/m² off (root mean square), but the 24 of a metal on a carbide, nitride or boride, mostly measured as liquid drops and then raised by 28% (the median by which the solid metals' calculated surface energies exceed their liquids' measured surface tensions), were 1.3 J/m² too high on average, and their differences hardly beat predicting none (1.15 against 1.26 J/m²). The work functions of 41 faces, nearly all of elements, were 0.31 eV off, and 0.11 eV too low on average. Works between other compounds, and the distance, are unchecked. About a fifth of the library was added after this comparison: most of its magnets, ordered alloys and semimetals, every crystal of over 24 atoms, and those with Pr, Nd or a noble gas.", "properties": {"work of separation": {"bar": "missed, with an error in a change of 1.18 J/m², against a bar of 0.45 and 1.44 for predicting no change", "least_change_taken_as_resolved": "1.45 J/m²"}, "contact potential": {"bar": "missed, with an error in a change of 0.41 eV, against a bar of 0.30 and 0.82 for predicting no change", "least_change_taken_as_resolved": "0.45 eV"}}}, "warnings": ["Nothing tests how far the two crystals would react in time, or whether this interface could be grown. Other faces, endings or oxygen contents can give very different values."], "caution": "Some of these results are doubtful; see the notes after them.", "substrate": {"formula": "NiAs", "space_group": "P6_3/mmc", "lattice_lengths_A": [3.593, 3.593, 4.999], "face": "(10-10)", "cells_in_the_ending": 1, "outer_planes_before_relaxing": "As, Ni₂ at 1.0 Å, As at 2.1 Å", "on_the_relaxed_bare_face": "each element's outermost atom lies at a depth of 0.0 Å for As and 1.1 Å for Ni", "bare_work_function_eV": 5.06}, "film": {"formula": "Ti6Ge5", "space_group": "Ibam", "lattice_lengths_A": [7.916, 16.842, 5.202], "face": "(110)", "cells_in_the_ending": 1, "outer_planes_before_relaxing": "Ge, Ti₃Ge at 0.7 Å, Ti at 1.1 Å, Ti at 1.6 Å", "on_the_relaxed_bare_face": "each element's outermost atom lies at a depth of 0.0 Å for Ge and 0.6 Å for Ti", "note": "The lattice lengths are the unstrained crystal's, and the bare levels the strained film's.", "bare_work_function_eV": 4.65}, "fit": "2 cells of Ti₆Ge₅(110) on 5 of NiAs(10-10), with [001] along [0001], in 89.8 Å² and 168 atoms; the film is strained by −3.5% and −3.9% in the plane and +2.2% along its normal", "values": {"work_of_separation_J_per_m2": 2.38, "shortest_distance_across_A": 2.33, "contact_potential_eV": -0.4}, "standard_errors": {}, "definitions": {"work_of_separation_J_per_m2": "The energy to part the interface into two relaxed slabs, with the film still strained.", "shortest_distance_across_A": "The shortest distance between an atom of the substrate and one of the film.", "contact_potential_eV": "The film's work function less the substrate's, on the bare faces that join."}, "search": ["the learned potential PET-MAD, with D3's dispersion, relaxed 30 placings of 3 pairs of endings, and has a work of separation of 2.77 J/m² for this one", "NiAs ends, before relaxing and in one cell of its face, in As, Ni₂ at 1.0 Å, As at 2.1 Å", "Ti₆Ge₅ ends, before relaxing and in one cell of its face, in Ge, Ti₃Ge at 0.7 Å, Ti at 1.1 Å, Ti at 1.6 Å"], "other_endings": ["in the same DFT with Ti₆Ge₅ ending in Ge, Ge at 0.4 Å, Ti₃Ge at 1.1 Å, Ti at 1.5 Å, which ranks 0.20 J/m² behind: contact potential −0.12 eV and work of separation 2.17 J/m², with a bare work function of 4.94 eV for Ti₆Ge₅ and Ge–Ni nearest across (its joined cell's furthest atom, of Ti, moved 1.83 Å; less sure, for a rearranged joined cell and the start of a reaction or of mixing)", "in the same DFT with Ti₆Ge₅ ending in Ge, Ge at 0.4 Å, Ge at 0.8 Å, Ti₃Ge at 1.5 Å, which ranks 0.77 J/m² behind: contact potential −0.06 eV and work of separation 1.62 J/m², with a bare work function of 5.00 eV for Ti₆Ge₅ and Ge–Ni nearest across (its joined cell's furthest atom, of As, moved 1.18 Å; less sure, for the start of a reaction or of mixing)"], "bonding": "shortest distance across 2.33 Å (Ge–Ni, the film's atom first); contacts within 1.17 times their covalent radii and 0.7 Å of both atoms' shortest: Ge–Ni 8.9 per nm² at 2.33–2.63 Å, Ti–As 16.7 per nm² at 2.49–2.92 Å, Ge–As 5.6 per nm² at 2.51–2.72 Å, Ti–Ni 16.7 per nm² at 2.57–3.24 Å", "structure": {"cell_A": [[0.0, 4.999, 0.0], [-17.967, 0.0, 0.0], [0.0, 0.0, 40.32]], "symbols": "As Ni Ni As As Ni Ni As As Ni Ni As As Ni Ni As As Ni Ni As As Ni Ni As As Ni Ni As As Ni Ni As As Ni Ni As As Ni Ni As As Ni Ni As As Ni Ni As As Ni Ni As As Ni Ni As As Ni Ni As As Ni Ni As As Ni Ni As As Ni Ni As As Ni Ni As As Ni Ni As Ge Ge Ge Ge Ti Ti Ti Ti Ti Ti Ge Ge Ge Ge Ti Ti Ti Ti Ti Ti Ge Ge Ge Ge Ge Ge Ti Ti Ti Ti Ti Ti Ge Ge Ge Ge Ti Ti Ti Ti Ti Ti Ge Ge Ge Ge Ge Ge Ti Ti Ti Ti Ti Ti Ge Ge Ge Ge Ti Ti Ti Ti Ti Ti Ge Ge Ge Ge Ge Ge Ti Ti Ti Ti Ti Ti Ge Ge Ge Ge Ti Ti Ti Ti Ti Ti Ge Ge", "substrate_atoms": 80, "positions_from_the_learned_potential_A": [[-14.37, 1.25, 6.99], [-12.58, 0.04, 8.04], [-12.58, 2.46, 8.04], [-10.78, 3.75, 8.84], [-12.58, 1.25, 10.03], [-10.78, 4.99, 11.0], [-10.78, 2.51, 11.0], [-12.58, 3.75, 12.03], [-14.37, 1.25, 13.06], [-12.57, 0.02, 14.11], [-12.62, 2.52, 14.06], [-10.78, 3.79, 15.1], [-12.56, 1.29, 16.13], [-14.31, 0.92, 17.67], [-14.83, 3.35, 17.3], [-12.78, 4.21, 17.88], [-10.78, 1.25, 6.99], [-8.99, 0.04, 8.04], [-8.98, 2.46, 8.04], [-7.19, 3.75, 8.84], [-8.98, 1.25, 10.03], [-7.19, 4.99, 11.0], [-7.19, 2.51, 11.0], [-8.98, 3.75, 12.03], [-10.78, 1.25, 13.06], [-8.94, 4.97, 14.04], [-9.0, 2.45, 14.15], [-7.19, 3.66, 15.01], [-8.93, 1.16, 16.23], [-10.7, 4.98, 17.22], [-10.87, 2.48, 17.08], [-8.99, 3.38, 18.06], [-7.19, 1.25, 6.99], [-5.39, 0.04, 8.04], [-5.39, 2.46, 8.04], [-3.6, 3.75, 8.84], [-5.39, 1.25, 10.03], [-3.59, 4.99, 11.0], [-3.59, 2.51, 11.0], [-5.39, 3.75, 12.03], [-7.19, 1.25, 13.06], [-5.43, 4.97, 14.03], [-5.38, 2.45, 14.15], [-3.59, 3.8, 15.1], [-5.46, 1.12, 16.21], [-7.19, 4.63, 17.05], [-7.21, 1.93, 17.89], [-5.4, 3.34, 18.08], [-3.59, 1.25, 6.99], [-1.8, 0.04, 8.04], [-1.8, 2.46, 8.04], [-0.0, 3.75, 8.84], [-1.8, 1.25, 10.03], [-0.0, 4.99, 11.0], [-17.97, 2.51, 11.0], [-1.8, 3.75, 12.03], [-3.59, 1.25, 13.06], [-1.8, 0.02, 14.11], [-1.76, 2.52, 14.06], [-17.93, 3.78, 15.04], [-1.81, 1.29, 16.14], [-3.67, 4.96, 17.23], [-3.55, 2.45, 17.04], [-1.57, 4.23, 17.89], [-0.0, 1.25, 6.99], [-16.17, 0.04, 8.04], [-16.17, 2.46, 8.04], [-14.38, 3.75, 8.84], [-16.17, 1.25, 10.03], [-14.37, 4.99, 11.0], [-14.37, 2.51, 11.0], [-16.17, 3.75, 12.03], [-17.97, 1.25, 13.06], [-16.17, 0.03, 14.04], [-16.17, 2.51, 14.01], [-14.41, 3.78, 15.04], [-16.18, 1.66, 16.31], [-0.07, 0.96, 17.71], [-17.5, 3.36, 17.29], [-16.17, 4.81, 18.5], [-1.36, 2.79, 33.33], [-3.77, 2.26, 32.93], [-6.35, 4.8, 32.03], [-1.58, 4.83, 31.73], [-3.97, 4.75, 31.65], [-17.44, 1.1, 31.47], [-17.45, 3.52, 31.49], [-5.58, 2.28, 31.07], [-2.22, 2.26, 30.8], [-6.4, 4.77, 29.37], [-16.66, 4.78, 29.33], [-3.92, 1.01, 29.29], [-3.92, 3.52, 29.29], [-0.25, 2.29, 29.21], [-1.49, 4.76, 29.03], [-5.69, 2.28, 27.83], [-2.21, 2.26, 27.42], [-17.38, 1.03, 27.06], [-17.39, 3.53, 27.05], [-3.85, 4.76, 26.97], [-6.25, 4.79, 26.81], [-1.5, 4.79, 26.24], [-4.26, 2.26, 25.83], [-6.88, 2.28, 25.42], [-0.65, 2.26, 25.01], [-4.88, 4.76, 24.54], [-16.28, 2.28, 24.28], [-2.72, 1.01, 24.19], [-2.72, 3.52, 24.19], [-17.91, 4.77, 23.82], [-5.43, 2.27, 23.44], [-0.68, 2.26, 22.18], [-1.92, 4.75, 21.99], [-7.25, 1.05, 22.03], [-7.24, 3.58, 22.08], [-3.43, 2.23, 21.94], [-4.74, 4.75, 22.01], [-17.92, 4.82, 20.32], [-5.63, 2.41, 20.45], [-2.55, 0.96, 19.7], [-2.98, 3.47, 19.74], [-7.18, 4.75, 19.68], [-0.62, 2.42, 19.5], [-4.83, 0.29, 19.43], [-10.34, 0.29, 33.33], [-12.75, 4.76, 32.93], [-15.34, 2.3, 32.03], [-10.56, 2.33, 31.73], [-12.95, 2.25, 31.65], [-8.46, 3.6, 31.47], [-8.47, 1.02, 31.49], [-14.56, 4.78, 31.07], [-11.2, 4.76, 30.8], [-15.38, 2.27, 29.37], [-7.68, 2.28, 29.33], [-12.91, 3.51, 29.29], [-12.9, 1.03, 29.29], [-9.23, 4.79, 29.21], [-10.47, 2.26, 29.03], [-14.67, 4.78, 27.83], [-11.2, 4.76, 27.42], [-8.4, 3.53, 27.06], [-8.4, 1.03, 27.05], [-12.83, 2.26, 26.97], [-15.23, 2.29, 26.81], [-10.48, 2.29, 26.24], [-13.25, 4.76, 25.83], [-15.86, 4.78, 25.42], [-9.64, 4.76, 25.01], [-13.88, 2.27, 24.51], [-7.29, 4.8, 24.35], [-11.71, 3.51, 24.19], [-11.71, 1.02, 24.2], [-8.93, 2.28, 23.86], [-14.43, 4.77, 23.4], [-9.65, 4.74, 22.29], [-10.87, 2.23, 22.03], [-16.23, 3.53, 21.94], [-16.23, 1.05, 21.95], [-12.38, 4.76, 21.93], [-13.71, 2.27, 21.95], [-8.79, 2.4, 20.42], [-14.44, 4.83, 20.33], [-11.42, 3.46, 19.78], [-11.78, 0.97, 19.67], [-16.18, 2.29, 19.55], [-9.54, 0.15, 19.67], [-13.76, 2.4, 19.4]], "relaxed_positions_A": [[-14.37, 1.25, 6.99], [-12.58, 0.04, 8.04], [-12.58, 2.46, 8.04], [-10.78, 3.75, 8.84], [-12.58, 1.25, 10.03], [-10.78, 4.99, 11.0], [-10.78, 2.51, 11.0], [-12.58, 3.75, 12.03], [-14.37, 1.25, 13.06], [-12.54, 0.04, 14.18], [-12.73, 2.56, 14.04], [-10.75, 3.9, 15.22], [-12.67, 1.44, 16.08], [-14.32, 1.0, 17.68], [-14.76, 3.43, 17.47], [-12.71, 4.39, 18.08], [-10.78, 1.25, 6.99], [-8.99, 0.04, 8.04], [-8.98, 2.46, 8.04], [-7.19, 3.75, 8.84], [-8.98, 1.25, 10.03], [-7.19, 4.99, 11.0], [-7.19, 2.51, 11.0], [-8.98, 3.75, 12.03], [-10.78, 1.25, 13.06], [-8.93, 4.95, 14.0], [-9.06, 2.46, 14.21], [-7.22, 3.64, 15.14], [-9.01, 1.01, 16.13], [-10.51, 4.82, 17.51], [-10.77, 2.31, 16.96], [-9.0, 3.05, 18.19], [-7.19, 1.25, 6.99], [-5.39, 0.04, 8.04], [-5.39, 2.46, 8.04], [-3.6, 3.75, 8.84], [-5.39, 1.25, 10.03], [-3.59, 4.99, 11.0], [-3.59, 2.51, 11.0], [-5.39, 3.75, 12.03], [-7.19, 1.25, 13.06], [-5.44, 4.93, 14.01], [-5.4, 2.44, 14.18], [-3.61, 3.75, 15.1], [-5.57, 1.0, 16.09], [-7.35, 4.74, 17.2], [-7.05, 1.84, 18.67], [-5.47, 3.55, 18.17], [-3.59, 1.25, 6.99], [-1.8, 0.04, 8.04], [-1.8, 2.46, 8.04], [-0.0, 3.75, 8.84], [-1.8, 1.25, 10.03], [-0.0, 4.99, 11.0], [-17.97, 2.51, 11.0], [-1.8, 3.75, 12.03], [-3.59, 1.25, 13.06], [-1.83, 0.02, 14.17], [-1.69, 2.54, 14.08], [-17.92, 3.86, 15.14], [-1.85, 1.39, 16.18], [-3.59, 4.88, 17.17], [-3.85, 2.36, 17.0], [-1.55, 4.36, 18.11], [-0.0, 1.25, 6.99], [-16.17, 0.04, 8.04], [-16.17, 2.46, 8.04], [-14.38, 3.75, 8.84], [-16.17, 1.25, 10.03], [-14.37, 4.99, 11.0], [-14.37, 2.51, 11.0], [-16.17, 3.75, 12.03], [-17.97, 1.25, 13.06], [-16.18, 0.01, 14.01], [-16.18, 2.51, 14.08], [-14.42, 3.85, 15.14], [-16.19, 1.81, 16.42], [-0.06, 1.05, 17.8], [-17.51, 3.45, 17.47], [-16.13, 4.89, 18.61], [-1.25, 2.82, 33.56], [-3.67, 2.29, 33.16], [-6.25, 4.83, 32.26], [-1.47, 4.86, 31.95], [-3.86, 4.77, 31.88], [-17.34, 1.12, 31.7], [-17.35, 3.54, 31.72], [-5.48, 2.31, 31.3], [-2.12, 2.28, 31.02], [-6.29, 4.8, 29.59], [-16.56, 4.8, 29.56], [-3.82, 1.03, 29.52], [-3.82, 3.55, 29.52], [-0.14, 2.31, 29.44], [-1.38, 4.79, 29.26], [-5.58, 2.3, 28.06], [-2.11, 2.28, 27.64], [-17.28, 1.06, 27.29], [-17.28, 3.55, 27.28], [-3.74, 4.78, 27.19], [-6.14, 4.81, 27.04], [-1.4, 4.81, 26.47], [-4.16, 2.29, 26.06], [-6.77, 2.31, 25.65], [-0.55, 2.29, 25.23], [-4.77, 4.78, 24.73], [-16.18, 2.3, 24.46], [-2.62, 1.04, 24.4], [-2.6, 3.55, 24.4], [-17.78, 4.81, 24.02], [-5.32, 2.28, 23.7], [-0.57, 2.28, 22.33], [-1.83, 4.76, 22.18], [-7.15, 1.02, 22.31], [-7.14, 3.56, 22.37], [-3.31, 2.3, 22.16], [-4.62, 4.81, 22.16], [-17.85, 4.87, 20.45], [-5.54, 2.32, 20.79], [-2.6, 1.0, 19.97], [-3.18, 3.54, 19.8], [-6.69, 4.69, 20.04], [-0.63, 2.45, 19.64], [-4.78, 1.0, 18.84], [-10.24, 0.32, 33.56], [-12.65, 4.79, 33.16], [-15.23, 2.33, 32.26], [-10.46, 2.36, 31.95], [-12.85, 2.27, 31.88], [-8.35, 3.62, 31.7], [-8.37, 1.04, 31.72], [-14.46, 4.81, 31.3], [-11.1, 4.78, 31.02], [-15.28, 2.3, 29.59], [-7.58, 2.3, 29.56], [-12.8, 3.53, 29.52], [-12.8, 1.05, 29.52], [-9.13, 4.81, 29.44], [-10.37, 2.29, 29.26], [-14.57, 4.8, 28.06], [-11.09, 4.78, 27.64], [-8.29, 3.56, 27.29], [-8.3, 1.05, 27.28], [-12.73, 2.28, 27.19], [-15.13, 2.32, 27.04], [-10.38, 2.31, 26.47], [-13.14, 4.79, 26.06], [-15.75, 4.81, 25.65], [-9.53, 4.79, 25.23], [-13.77, 2.29, 24.67], [-7.18, 4.81, 24.6], [-11.61, 3.55, 24.37], [-11.6, 1.04, 24.4], [-8.84, 2.29, 24.11], [-14.32, 4.8, 23.59], [-9.55, 4.78, 22.38], [-10.76, 2.27, 22.21], [-16.12, 3.57, 22.11], [-16.12, 1.08, 22.1], [-12.26, 4.8, 22.07], [-13.6, 2.31, 22.07], [-8.66, 2.38, 20.66], [-14.33, 4.84, 20.42], [-11.23, 3.53, 19.9], [-11.43, 1.04, 19.86], [-16.1, 2.35, 19.71], [-9.13, 0.07, 19.67], [-13.59, 2.37, 19.49]], "largest_force_eV_per_A": 0.054}, "notes_on_the_results": {"warnings": ["The joined cell has rearranged, moving an atom of Ni in NiAs by 1.6 Å and an atom of Ge in Ti₆Ge₅ by 1.2 Å, and another search could end elsewhere."]}, "run_times": ["structure search with the learned potential PET-MAD and D3 (168 atoms): 460 s on 16 vCPUs (AMD EPYC).", "r²SCAN+rVV10 relaxation of a slab in our DFT code, 7 runs (80 to 168 atoms): 188 to 1,536 s each on 16 vCPUs (Intel Xeon).", "r²SCAN+rVV10 single point of a slab in our DFT code, 7 runs (80 to 168 atoms): 66 to 756 s each on 16 vCPUs (Intel Xeon)."]}